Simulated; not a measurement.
{"formula": "AuAsO4", "space_group": "I-4", "property": "second-order optical susceptibility", "method": {"name": "r²SCAN perturbation theory to third order, for the electrons at low frequency with the ions held", "program": "The DFT code, with our own scripts for the figures over directions", "known_error": "In our tests on 17 crystals with gaps over 1.5 eV in r²SCAN, a main entry was typically 15% from the one measured with infrared light and at worst 3 times it, in NaNO₂, and small entries were far rougher."}, "notes": ["The response has local fields but no excitons, and keeps r²SCAN's own gap, which is about 2.4 eV on its k-mesh, though a mesh can miss the band edges.", "d is half of χ⁽²⁾, in Voigt's notation with x, y and z along a, b and c. Symmetry, and Kleinman's at low frequency, gives the entries that aren't listed, and all change sign in the inverted crystal.", "A powder's d is Kurtz and Perry's root mean square over orientations, which ignores phase matching. The largest d is a size, without its sign.", "The values leave out spin–orbit coupling.", "The remaining notes are on the crystal's structure and ground state.", "In our tests on compounds of Rh, Ir, Pd, Pt or Au with oxygen or a halogen, the gap in r²SCAN was typically 30 to 50% narrower than HSE06's, which may itself be too wide."], "structure": {"cell": {"a": 6.035, "c": 4.471}, "sites": [["Au", "2a", 0, 0, 0], ["As", "2c", 0, 0.5, 0.25], ["O", "8g", 0.1175, 0.3081, 0.0198]], "relaxed_in": "r²SCAN", "starting_structure": "a calculated one from the Open Quantum Materials Database"}, "values": {"powder_d_pm_per_V": 17.5, "largest_d_with_pump_and_harmonic_polarised_alike_pm_per_V": 23.9, "light_polarised_for_that_d": "at θ = 55° from z and φ = −25° from x", "d_pm_per_V": {"d14": 16.0, "d31": -13.1}, "refractive_indices_for_light_polarised": {"across c": 2.307, "along c": 1.799}, "miller_ratio_pm_per_V": 0.367}, "ground_state": {"method": "r²SCAN", "program": "dft", "energy_above_hull_meV_per_atom": 51, "magnetic_order": "none"}, "notes_on_the_results": {"notes": ["Miller's ratio is the powder's d over the cube of the mean linear susceptibility. The run bounds its own numerical error at 0.01 pm/V in an entry of d.", "The remaining notes are on the crystal's structure and ground state.", "The crystal lies 51 meV per atom above another structure of this formula, one from the Materials Project in space group C2/c."]}, "run_times": {"this_property": ["r²SCAN DFPT Raman tensors and χ⁽²⁾ with their ground state (6 atoms, 5×5×5 k-mesh, 6×6×6 k-mesh for the density and further k-points of its own for the field's response): 35 s on 16 vCPUs (Intel Xeon)."]}}